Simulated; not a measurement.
{"molecule": "TaClBr4", "what": "The cross section and rate for the ionisation of tetrabromochlorotantalum by electrons, with its polarisability, in the gas", "formula": "Br4ClTa", "about": "Each species is calculated as one molecule in vacuum, in its lowest form found. Molecules are chosen to fill series, and some have never been made.", "series": ["The ions of MClBr4, in the gas", "The ions of TaCl₅₋ₙBrₙ, in the gas", "The ions of TaClBrₙ, in the gas"], "method": {"structure": "The lowest form found of the neutral, a singlet, from starts that the learned potential OrbMol-v2 proposed. It was relaxed in ωB97X-D3(BJ), in PySCF.", "cross_section": "The binary-encounter-Bethe (BEB) model of Kim and Rudd (Phys. Rev. A 50, 3954), a formula with no fitted constant, on the binding and kinetic energies of Hartree–Fock orbitals from PySCF 2.15.1. Those are in def2-TZVP. The level with the largest share (91%) of the orbital that ωB97X-D3(BJ)'s ion lacks is moved to ωB97M-V's vertical ionisation energy, as is any that lies above that, and the others keep Hartree–Fock's energies, which are often too deep. The rates depend strongly on those levels, so they're rougher than the peak. It's the total over all the ions that a collision gives, but leaves out excitation followed by autoionisation. Orbitals of like energies are listed together. Atoms beyond Ne have that basis uncontracted, and SBKJC core potentials, after Huo and Kim (Chem. Phys. Lett. 319, 576). Ionisation from those cores is left out.", "on_G₀W₀'s_levels": "The same sum, on ωB97X-D3(BJ)'s orbitals in that basis, with their binding energies from PySCF's G₀W₀ (density-fitted, by analytic continuation), and with no level moved. Each estimates a band of the photoelectron spectrum, without spin–orbit coupling, though beyond about 20 eV a real band often breaks up into satellites. Levels that DFT puts deeper than 40 eV only keep DFT's energies, and are marked so. A level's make-up is Löwdin's, in the free atoms' orbitals.", "dipole_and_polarisability": "ωB97M-V without its VV10 term, in PySCF, with all electrons in x2c-TZVPPall and diffuse functions. The polarisability is the electronic part alone, from the dipole in small static fields."}, "checks_against_measurements": ["On 1 measured peak cross section of a transition metal's compound, BEB on Hartree–Fock's levels is off by 0.30 Å² (2.0%), but that is too few to judge. BEB on G₀W₀'s levels is off by 9.7%.", "The rates, and the cross sections away from the peak, aren't checked.", "On 23 measured first photoelectron bands of transition metals' compounds (mostly closed shells), G₀W₀ is off by a mean of 0.25 eV (2.6%) and at most 0.7 eV, which passes the limit of 5% that was set beforehand. Their deeper levels aren't checked.", "On 16 measured polarisabilities (of hydrides, halides, three metallocenes and OsO4), ωB97M-V is off by a mean of 0.31 Å³ (3.6%), which passes the limit of 6% that was set beforehand, as do its trends. It had no case like this one, so this counts as unchecked."], "vertical_ionisation_energy_eV": {"ωB97M-V": 10.23, "PBE0-D3(BJ)": 9.91, "r²SCAN-D4": 9.68, "B2GP-PLYP-D3(BJ)": 10.12, "CCSD(T)": 10.19}, "Hartree–Fock_orbitals_[binding_eV,kinetic_eV,electrons]": [[11.1, 20.1, 4, "moved to the ionisation energy"], [11.7, 21.1, 2], [12.0, 18.5, 2], [12.0, 21.4, 4], [13.3, 17.3, 4], [13.6, 20.2, 2], [14.4, 20.8, 8], [15.0, 23.2, 2], [15.8, 22.0, 2], [28.5, 14.5, 6], [29.0, 14.2, 2], [30.0, 14.5, 2], [53.8, 46.8, 6], [92.9, 36.2, 2]], "BEB_cross_section_Å²": {"12 eV": 0.619, "15 eV": 3.43, "20 eV": 9.29, "30 eV": 16.2, "50 eV": 21.2, "70 eV": 21.7, "100 eV": 20.6, "200 eV": 15.6, "500 eV": 8.88, "1000 eV": 5.31}, "its_peak": {"eV": 66, "Å²": 21.7}, "BEB_rate_coefficient_for_Maxwellian_electrons_m³_per_s": {"kT = 2 eV": {"value": 5.1e-16, "with_the_methods'_highest_and_lowest_ionisation_energies": [5.1e-16, 6.2e-16]}, "kT = 3 eV": {"value": 4.6e-15, "with_the_methods'_highest_and_lowest_ionisation_energies": [4.6e-15, 5.2e-15]}, "kT = 5 eV": {"value": 3.2e-14, "with_the_methods'_highest_and_lowest_ionisation_energies": [3.2e-14, 3.4e-14]}, "kT = 10 eV": {"value": 1.6e-13, "with_the_methods'_highest_and_lowest_ionisation_energies": [1.6e-13, 1.7e-13]}}, "on_G₀W₀'s_levels": {"G₀W₀_levels_[binding_eV,kinetic_eV,electrons,make-up]": [[10.3, 20.5, 4, "96% Br 4p"], [10.8, 21.5, 2, "85% Br 4p"], [11.1, 21.9, 4, "58% Br 4p, 41% Cl 3p"], [11.2, 18.7, 2, "99% Br 4p"], [12.2, 17.6, 4, "82% Br 4p"], [12.5, 20.2, 2, "77% Br 4p"], [13.1, 22.7, 4, "69% Br 4p, 26% Ta 5d"], [13.2, 19.8, 4, "41% Br 4p, 34% Cl 3p"], [13.6, 24.4, 2, "54% Br 4p, 23% Ta 5d"], [14.4, 21.3, 2, "39% Br 4p, 38% Cl 3p"], [23.9, 14.6, 2, "89% Br 4s"], [24.5, 15.0, 6, "77% Br 4s"], [25.1, 13.6, 2, "41% Cl 3s, 41% Br 4s"], [48.4, 46.6, 6, "98% Ta 5p", "DFT's"], [83.0, 36.7, 2, "98% Ta 5s", "DFT's"]], "BEB_cross_section_Å²": {"12 eV": 1.02, "15 eV": 5.07, "20 eV": 11.6, "30 eV": 19.3, "50 eV": 24.4, "70 eV": 24.8, "100 eV": 23.2, "200 eV": 17.5, "500 eV": 9.83, "1000 eV": 5.85}, "its_peak": {"eV": 62, "Å²": 24.9}, "BEB_rate_coefficient_for_Maxwellian_electrons_m³_per_s": {"kT = 2 eV": 7.1e-16, "kT = 3 eV": 6.2e-15, "kT = 5 eV": 4e-14, "kT = 10 eV": 2e-13}, "agreement": "Its first level, at 10.32 eV, is within 1% of ωB97M-V's vertical ionisation energy without its spin–orbit shift. Its peak is 14% above that on Hartree–Fock's levels, and its rate at kT = 3 eV is 34% above theirs."}, "in_ωB97M-V": {"dipole_moment_D": 0.02, "mean_polarisability_Å³": 21.9}, "atoms_in_ωB97X-D3(BJ)_Å": "Ta 0.000 0.000 0.000; Cl 1.453 1.792 -0.082; Br 1.381 -1.034 1.689; Br -1.548 -1.908 0.090; Br 0.416 -0.437 -2.338; Br -1.786 1.487 0.652", "run_times": ["ωB97X-D3(BJ) relaxations of a neutral species, with its vibrations, and its single points in four functionals and with spin–orbit coupling, and its ions at that structure, its Hartree–Fock orbitals and its dipole in small fields, in PySCF (6 atoms): 3,024 s on 8 vCPUs (Intel Xeon).", "ωB97X-D3(BJ) single points of a neutral and its cation, with the neutral's Hartree–Fock orbitals and G0W0 levels, in PySCF (6 atoms): 230 s on 8 vCPUs (AMD EPYC)."]}